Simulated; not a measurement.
{"formula": "LiAc2RhO6", "space_group": "C2/m", "property": "band gap", "method": {"name": "HSE06, without phonons or spin–orbit coupling", "program": "dft", "known_error": "In our one test on a magnet of a 4d or 5d metal HSE06's gap was about 2 eV wider than the measured one, and in 44 magnetic insulators of 3d metals it missed by 0.7 eV on average."}, "notes": ["HSE06 with spin–orbit coupling isn't set up here for magnets.", "Spin–orbit coupling, which is left out, may change this gap.", "Coordinates of k are in the reciprocal axes of the conventional cell.", "The remaining notes are on the crystal's structure and ground state.", "Without a U, r²SCAN can turn an insulating oxide or halide with moments into a metal.", "The magnetic orders were compared without spin–orbit coupling, which is strong on Rh, and can change which is lowest.", "r²SCAN can give a metal moments that are too large, or that the real one lacks, and can choose the wrong order."], "caution": "Some of these results are doubtful; see the notes after them.", "structure": {"cell": {"a": 9.715, "b": 5.574, "c": 5.667, "beta": 125.56}, "sites": [["Li", "2a", 0, 0, 0], ["Rh", "2d", 0, 0.5, 0.5], ["Ac", "4i", 0.2504, 0, 0.7492], ["O", "4i", 0.2564, 0, 0.2051], ["O", "8j", 0.0266, 0.2553, 0.2839]], "relaxed_in": "r²SCAN", "starting_structure": "a calculated one from the Alexandria database"}, "values": {"band_gap_eV": 1.17, "gap_type": "direct", "valence_top_at": "zone-boundary point k = (0, 0, 0.5)", "conduction_bottom_at": "zone-boundary point k = (0, 0, 0.5)", "least_direct_gap_eV": 1.17, "band_gap_with_spin_orbit_eV": null}, "ground_state": {"method": "r²SCAN", "program": "dft", "energy_above_hull_meV_per_atom": 0, "band_gap_eV": 0.0, "band_gap_with_spin_orbit_eV": 0.0, "magnetic_order": "ferromagnetic"}, "notes_on_the_results": {"notes": ["Both edges belong to the minority spin.", "HSE06's state is the lower of two that were found with the d or f orbitals filled differently, by 1 meV per atom.", "HSE06 can hold up moments and open a false gap in a compound of a 4d or 5d metal that is really a metal, as many ruthenates and molybdates are.", "The structure was relaxed as a metal's, since r²SCAN leaves it no gap.", "The remaining notes are on the crystal's structure and ground state.", "The crystal's relaxation began in space group P2_1/c with 20 atoms in the primitive cell, and ended within 0.03 Å of the higher symmetry of space group C2/m."]}, "run_times": {"this_property": ["HSE06 single point with band energies, 2 runs (10 atoms, 5×5×5 k-mesh, bands at 16 k-points, spin-polarised): 1.8 to 2.3 min each on 16 vCPUs (Intel Xeon).", "PBEsol+U single point, 6 runs (10 atoms, 3×3×3 k-mesh, spin-polarised): 14 to 82 s each on 4 vCPUs (Intel Xeon), summing to 2.9 min.", "PBEsol+U search for the lowest filling of the orbitals (10 atoms, 3×3×3 k-mesh, spin-polarised, light settings): 1.8 min on 4 vCPUs (Intel Xeon).", "Together these used 85 vCPU-minutes."]}}